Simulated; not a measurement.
{"formula": "K3TaS4", "space_group": "Pnma", "property": "large polarons", "method": {"name": "r²SCAN+rVV10, by Fröhlich's model and Feynman's solution of it, from the band masses, the Born charges and the vibrations at Γ, with the response to a field in r²SCAN", "program": "dft", "known_error": "In our tests on six simple semiconductors and halides, the electrons' coupling lay within 20% of the value that follows from measurements in five (listed by Devreese, arXiv:cond-mat/0004497) and was half of it in CuCl (whose measured phonon we took from memory), and holes, edges of d or f bands and compounds of Pb, Bi or Po weren't tested."}, "notes": ["Spin–orbit coupling is left out. Where an edge is made of the levels of Ta, other than s levels, it can change that carrier's mass severalfold, and the other values change with the mass.", "Masses are in electron masses, at the polar phonons' energy from each band edge, and α is the Fröhlich coupling. The model leaves out short-range forces, which can trap a carrier whatever its α.", "The remaining notes are on the crystal's structure and ground state.", "The gap in r²SCAN+rVV10 is typically 20 to 30% too narrow, by our tests."], "caution": "Some of these results are doubtful; see the notes after them.", "values": {"electron_frohlich_coupling": 7.51, "electron_polaron_binding_meV": null, "electron_polaron_mass_m_e": null, "hole_frohlich_coupling": 5.6, "hole_polaron_binding_meV": null, "hole_polaron_mass_m_e": null, "mean_longitudinal_polar_phonon_meV": 20}, "structure": {"cell": {"a": 9.238, "b": 10.625, "c": 9.344}, "sites": [["K", "4c", 0.1347, 0.25, 0.0825], ["K", "8d", 0.0563, 0.5441, 0.2885], ["Ta", "4c", 0.2135, 0.25, 0.5139], ["S", "4c", 0.1917, 0.25, 0.7557], ["S", "4c", 0.4882, 0.25, 0.085], ["S", "8d", 0.1665, 0.5732, 0.9475]], "relaxed_in": "r²SCAN+rVV10", "starting_structure": "a measured one from the Crystallography Open Database"}, "ground_state": {"method": "r²SCAN+rVV10", "program": "dft", "energy_above_hull_meV_per_atom": 0, "magnetic_order": "none"}, "notes_on_the_results": {"notes": ["ε∞ is 3.55 and ε₀ is 7.80, and 1/ε∞ − 1/ε₀, as a mean over directions, is 0.150. The longitudinal polar modes that screen most lie between 7 and 56 meV. One mean stands for them only roughly.", "Electrons, at Γ: the conductivity mass is 2.8, and α uses ⟨√m⟩² = 3.0. Summed over the polar modes, α is 7.51, and with a mean phonon of 20 meV the length √(ħ/2mω) is 8.0 Å. The polaron is bound by 174 meV, and its mass is 100. By direction and band, the masses run from about 1.8 to 6.6 or more, so one mass stands for them only roughly. The polaron's binding and mass count as no value, since so strongly coupled a carrier may well trap itself and hop, which a large polaron's model doesn't describe.", "Holes, at Γ: the conductivity mass is 1.8, and α uses ⟨√m⟩² = 1.9. Summed over the polar modes, α is 5.60, and with a mean phonon of 20 meV the length √(ħ/2mω) is 10.0 Å. The polaron is bound by 126 meV, and its mass is 13. The polaron's binding and mass count as no value, since so strongly coupled a carrier may well trap itself and hop, which a large polaron's model doesn't describe."]}, "run_times": {"this_property": ["r²SCAN+rVV10 finite-difference Γ-point phonons with their ground state (32 atoms, 3×3×3 k-mesh): 9.1 min on 16 vCPUs (Intel Xeon).", "r²SCAN DFPT permittivity and Born charges with their ground state (32 atoms, 3×3×3 k-mesh, further k-points of its own for the field's response): 41 s on 16 vCPUs (Intel Xeon).", "r²SCAN+rVV10 single point with band energies (32 atoms, 3×3×3 k-mesh, bands at 56 k-points): 68 s on 16 vCPUs (Intel Xeon).", "Together these used 2.9 vCPU-hours."]}}